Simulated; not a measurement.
{"formula": "Pb2Mn2O5", "space_group": "Pnma", "property": "electric field gradients and quadrupole couplings", "method": {"name": "r²SCAN+U (U = 1.7 eV on Mn)", "program": "dft", "known_error": "In our tests on 74 crystals, none a known magnet or with a U, 83 quadrupole couplings lay typically 10% from the measured ones, but small ones can be far off, and in four salts with nearly degenerate d orbitals Fe's Mössbauer splittings were mostly 1.6 to 3 times too large."}, "notes": ["The gradients are for atoms at rest. Vzz is the tensor's principal value of largest size. A coupling is the size of eQVzz/h, for the isotope's tabulated quadrupole moment Q (Stone, IAEA, INDC(NDS)-0833, 2021). A site's number counts its element's sites in the structure's order.", "Spin–orbit coupling is left out, which can move the gradients at and beside Pb. In our tests it moved some heavy elements' by next to nothing, and Bi's in Bi₂Se₃ by over half.", "We haven't compared a gradient at Pb1 and Pb2 with measurement, so the known error doesn't cover it.", "The gradients are those of the magnetic state, whose order, uneven filling of the orbitals or slight distortion can give a site a gradient or an asymmetry that the structure's symmetry forbids. Where it makes a site's atoms differ, the largest is given. An NQR line leaves out the hyperfine field of that order, which would split it.", "The remaining notes are on the crystal's structure and ground state.", "In our tests on oxides, the gap in r²SCAN with a U missed measured ones by 0.5 eV on average, and was about as often too wide as too narrow.", "r²SCAN+U can choose the wrong magnetic order, or give one to a crystal that really has none."], "caution": "Some of these results are doubtful; see the notes after them.", "structure": {"cell": {"a": 5.835, "b": 3.79, "c": 21.796}, "sites": [["Pb", "4c", 0.0755, 0.25, 0.0707], ["Pb", "4c", 0.1447, 0.25, 0.3111], ["Mn", "4c", 0.4305, 0.25, 0.9501], ["Mn", "4c", 0.3966, 0.25, 0.6856], ["O", "4c", 0.0603, 0.25, 0.1762], ["O", "4c", 0.1024, 0.25, 0.4715], ["O", "4c", 0.1941, 0.25, 0.8934], ["O", "4c", 0.2011, 0.25, 0.6124], ["O", "4c", 0.1555, 0.25, 0.7574]], "relaxed_in": "r²SCAN+U (U = 1.7 eV on Mn)", "starting_structure": "a calculated one from the Materials Project"}, "values": {"sites": {"Pb1": {"Vzz_1e21_V_per_m2": -28.6, "asymmetry": 0.67}, "Pb2": {"Vzz_1e21_V_per_m2": 18.5, "asymmetry": 0.83}, "Mn1": {"Vzz_1e21_V_per_m2": -1.35, "asymmetry": 0.77, "Vzz_axis": "at 73° to its shortest bond (to O)", "isotope": "55Mn", "quadrupole_coupling_size_MHz": 10.7, "highest_NQR_line_MHz": 2.95}, "Mn2": {"Vzz_1e21_V_per_m2": 1.17, "asymmetry": 0.17, "Vzz_axis": "towards a neighbouring O", "isotope": "55Mn", "quadrupole_coupling_size_MHz": 9.34, "highest_NQR_line_MHz": 2.79}, "O1": {"Vzz_1e21_V_per_m2": 4.42, "asymmetry": 0.98, "isotope": "17O", "quadrupole_coupling_size_MHz": 2.73, "highest_NQR_line_MHz": 0.725}, "O2": {"Vzz_1e21_V_per_m2": -4.37, "asymmetry": 0.96, "isotope": "17O", "quadrupole_coupling_size_MHz": 2.71, "highest_NQR_line_MHz": 0.721}, "O3": {"Vzz_1e21_V_per_m2": 4.14, "asymmetry": 0.25, "isotope": "17O", "quadrupole_coupling_size_MHz": 2.56, "highest_NQR_line_MHz": 0.76}, "O4": {"Vzz_1e21_V_per_m2": 4.76, "asymmetry": 0.28, "isotope": "17O", "quadrupole_coupling_size_MHz": 2.95, "highest_NQR_line_MHz": 0.871}, "O5": {"Vzz_1e21_V_per_m2": 4.98, "asymmetry": 0.16, "isotope": "17O", "quadrupole_coupling_size_MHz": 3.08, "highest_NQR_line_MHz": 0.92}}}, "ground_state": {"method": "r²SCAN+U", "program": "dft", "energy_above_hull_meV_per_atom": 50, "magnetic_order": "antiferromagnetic"}, "notes_on_the_results": {"notes": ["By Löwdin's projections, Mn1's d orbitals hold 5.07 electrons, and dxy + dx²−y² − (dxz + dyz)/2 − dz² is −0.25, with z along the axis of Vzz; Mn2's d orbitals hold 5.05 electrons, and dxy + dx²−y² − (dxz + dyz)/2 − dz² is +0.17, with z along the axis of Vzz. These counts move charge from anions to cations, so they compare only between sites with like neighbours, and to about 0.03 electron. A positive imbalance makes Vzz more positive, but uneven p orbitals, which aren't counted, often outweigh it.", "Where the asymmetry is near 1, Vzz's sign and axis say little.", "The remaining notes are on the crystal's structure and ground state.", "The crystal's relaxation moved far from the starting structure.", "The electrons with a U may settle in several states, and this is the lowest that a search found in this cell.", "The ground state's band edges weren't searched for again with spin–orbit coupling, so its gap with that may be too wide."]}, "run_times": {"this_property": ["r²SCAN+U single point with electric field gradients (36 atoms, 80 k-points, spin-polarised): 2.1 min on 16 vCPUs (AMD EPYC).", "r²SCAN+U single point (36 atoms, 80 k-points, spin-polarised): 2.2 min on 16 vCPUs (AMD EPYC).", "Together these used 69 vCPU-minutes."]}}